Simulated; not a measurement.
{"material": "PtSi", "structure_type": "MnP type", "space_group": "Pnma (62)", "method": "Plane-wave PAW DFT, on a perfect, fully ordered crystal. r²SCAN, PBEsol and RPBE each relaxed it at 0 K within its space group, and searched its primitive cell for a lower electronic or magnetic state. Each keeps its own lattice. The main method is r²SCAN, whose lattice and moments any further method takes, with no such search. Spin–orbit coupling is left out unless it's named. The linearised Boltzmann equation was solved with harmonic phonons and their couplings from density-functional perturbation theory. It leaves out thermal expansion, anharmonicity, defects, and scattering by other electrons or by spins. A mean resistivity is that of the mean conductivity. A mean free path is the Fermi surface's ρλ over the resistivity, unless it's weighted by the current.", "lab_check": "This method missed its lab check. At room temperature the main method differed from the measured phonon-limited resistivities of 10 compounds by a factor of 1.6 on average (7 too low). Studies of one compound can differ by 70%. It differed from 16 less certain values, most of which include defects' resistance, by a factor of 1.9 on average (15 too low).", "conventional_cell_by_method": {"r²SCAN": {"a_A": 5.6155, "b_A": 3.6107, "c_A": 5.9511}, "PBEsol": {"a_A": 5.5794, "b_A": 3.6084, "c_A": 5.9181}, "RPBE": {"a_A": 5.6894, "b_A": 3.6476, "c_A": 6.0218}}, "primitive_cell_in_r²SCAN": {"vectors_A": [[5.6155, 0.0, 0.0], [0.0, 3.6107, 0.0], [0.0, 0.0, 5.9511]], "fractional_sites": [["Si", 0.1777, 0.25, 0.5824], ["Si", 0.8223, 0.75, 0.4176], ["Si", 0.6777, 0.25, 0.9176], ["Si", 0.3223, 0.75, 0.0824], ["Pt", 0.9931, 0.25, 0.1937], ["Pt", 0.0069, 0.75, 0.8063], ["Pt", 0.4931, 0.25, 0.3063], ["Pt", 0.5069, 0.75, 0.6937]]}, "doubts": ["Some of these results are doubtful; see the notes after them."], "no_result_at_295_K": {"r²SCAN": "Its harmonic phonons have imaginary modes, of up to 3.6i meV, beside which the resistivity has no converged value. With any such modes left out, the bulk's mean came to 24.5 µΩ cm at 295 K, which may be far off.", "PBEsol": "Its harmonic phonons have imaginary modes, of up to 0.47i meV, beside which the resistivity has no converged value. With any such modes left out, the bulk's mean came to 23 µΩ cm at 295 K, which may be far off.", "RPBE": "Its harmonic phonons have imaginary modes, of up to 3i meV, beside which the resistivity has no converged value. With any such modes left out, the bulk's mean came to 26.6 µΩ cm at 295 K, which may be far off.", "r²SCAN with spin–orbit coupling": "Its harmonic phonons have imaginary modes, of up to 3.8i meV, beside which the resistivity has no converged value. With any such modes left out, the bulk's mean came to 27.2 µΩ cm at 295 K, which may be far off."}, "no_result_at_373_K": {"r²SCAN": "Its harmonic phonons have imaginary modes, of up to 3.6i meV, beside which the resistivity has no converged value. With any such modes left out, the bulk's mean came to 31.4 µΩ cm at 373 K, which may be far off.", "PBEsol": "Its harmonic phonons have imaginary modes, of up to 0.49i meV, beside which the resistivity has no converged value. With any such modes left out, the bulk's mean came to 29.6 µΩ cm at 373 K, which may be far off.", "RPBE": "Its harmonic phonons have imaginary modes, of up to 3i meV, beside which the resistivity has no converged value. With any such modes left out, the bulk's mean came to 34.1 µΩ cm at 373 K, which may be far off.", "r²SCAN with spin–orbit coupling": "Its harmonic phonons have imaginary modes, of up to 3.8i meV, beside which the resistivity has no converged value. With any such modes left out, the bulk's mean came to 34.9 µΩ cm at 373 K, which may be far off."}, "no_result_at_673_K": {"r²SCAN": "Its harmonic phonons have imaginary modes, of up to 3.6i meV, beside which the resistivity has no converged value. With any such modes left out, the bulk's mean came to 57.5 µΩ cm at 673 K, which may be far off.", "PBEsol": "Its harmonic phonons have imaginary modes, of up to 0.46i meV, beside which the resistivity has no converged value. With any such modes left out, the bulk's mean came to 54.4 µΩ cm at 673 K, which may be far off.", "RPBE": "Its harmonic phonons have imaginary modes, of up to 3i meV, beside which the resistivity has no converged value. With any such modes left out, the bulk's mean came to 62.4 µΩ cm at 673 K, which may be far off.", "r²SCAN with spin–orbit coupling": "Its harmonic phonons have imaginary modes, of up to 3.8i meV, beside which the resistivity has no converged value. With any such modes left out, the bulk's mean came to 63.9 µΩ cm at 673 K, which may be far off."}, "notes_on_the_results": {"doubts": ["In r²SCAN, PBEsol, RPBE and r²SCAN with spin–orbit coupling the program warned that its phonons hadn't converged with their meshes.", "Its lattice has imaginary harmonic phonons at 295 K in r²SCAN, PBEsol, RPBE and r²SCAN with spin–orbit coupling, of up to 3.8i meV. Whether the real crystal keeps this structure wasn't calculated."]}, "run_times": ["r²SCAN relaxation of the crystal, with a search for lower electronic states, in the DFT code (8 atoms): 134 s on 16 vCPUs (AMD EPYC).", "PBEsol relaxation of the crystal, with a search for lower electronic states, in the DFT code (8 atoms): 42 s on 32 vCPUs (AMD EPYC).", "RPBE relaxation of the crystal, with a search for lower electronic states, in the DFT code (8 atoms): 41 s on 32 vCPUs (AMD EPYC).", "r²SCAN phonons and phonon-limited resistivity, in the DFT code, 3 runs (8 atoms): 2,162 to 9,145 s each on 32 vCPUs (AMD EPYC).", "PBEsol phonons and phonon-limited resistivity, in the DFT code, 2 runs (8 atoms): 558 to 828 s each on 32 vCPUs (AMD EPYC).", "RPBE phonons and phonon-limited resistivity, in the DFT code, 2 runs (8 atoms): 569 to 974 s each on 32 vCPUs (AMD EPYC).", "r²SCAN with spin–orbit coupling phonons and phonon-limited resistivity, in the DFT code (8 atoms): 17,432 s on 32 vCPUs (AMD EPYC).", "phonons and phonon-limited resistivity in the DFT code, with no result as it passed its time limit: 18,004 s on 32 vCPUs (AMD EPYC).", "r²SCAN with spin–orbit coupling phonons and phonon-limited resistivity, in the DFT code (8 atoms): 525 s on one H200."]}